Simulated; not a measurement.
{"formula": "La5Ga2Te2", "space_group": "Cmce", "property": "orbital make-up of the electronic states", "method": {"name": "r²SCAN+rVV10, with Löwdin's projections of the states", "program": "our DFT code", "known_error": "In our tests on 61 crystals, our DFT code and VASP agreed within 0.05 eV on a centre and 1 point on a share nine times in ten, but another choice of orbitals often changes a share by 10 to 60% of itself, and typically moves a centre by 0.1 eV, or by 0.3 for an early metal's d and 0.7 for a metal's p."}, "notes": ["Our DFT code projects the states on free atoms' orbitals, made orthogonal by Löwdin's method, and our own script averages over energy, so counts and shares are approximate.", "A shell's centre is the mean energy of the middle 80% of its filled states, over all its element's atoms, and its marks are the means around their 10% and 90% points. Its count includes its share of the bonds, so a formally empty shell has one too.", "Energies are from the Fermi level, and states are counted down to −12 eV, or −17 for La 5d, Ga 4s, Ga 4p, Te 5s and Te 5p. A shell may have gaps between its marks, so its centre is a mean and needn't be a level. Weight in a distant band can pull a mark far out, and the centre too.", "Densities of states are of both spins, and are converged to about 5%, except beside narrow peaks and in dips. Those at the Fermi level are averaged over about 0.1 eV, so beside a steep edge they take in its tail.", "The rest of the states lies in shells that aren't named, such as most elements' outer s, or in no orbital, as between the atoms. Most metals' empty p shells aren't projected on, so their neighbours' counts and shares take in part of that weight.", "The d shell of La is wide enough to take in part of the neighbours' states, so its weight in the filled states and at the Fermi level can be too high.", "The f shell of La is empty in the free atom, so its count is mixed in from other states, and its weight in the filled states and at the Fermi level depends much on the projection.", "These states are calculated without spin–orbit coupling, which would split Te 5p.", "The remaining notes are on the crystal's structure and ground state.", "r²SCAN+rVV10 can give a metal moments that are too large, or that the real one lacks, and can choose the wrong order."], "values": {"filled_shells": {"La 5d": {"electrons_per_atom": 2.1, "centre_eV": -1.86, "lower_mark_eV": -5.9, "upper_mark_eV": -0.2}, "La 4f": {"electrons_per_atom": 0.1, "centre_eV": -1.51, "lower_mark_eV": -4.2, "upper_mark_eV": -0.2}, "Ga 4s": {"electrons_per_atom": 1.1, "centre_eV": -5.72, "lower_mark_eV": -6.6, "upper_mark_eV": -4.1}, "Ga 4p": {"electrons_per_atom": 2.2, "centre_eV": -1.15, "lower_mark_eV": -3.3, "upper_mark_eV": -0.5}, "Te 5s": {"electrons_per_atom": 1.6, "centre_eV": -12.02, "lower_mark_eV": -12.2, "upper_mark_eV": -11.9}, "Te 5p": {"electrons_per_atom": 4.4, "centre_eV": -3.8, "lower_mark_eV": -4.5, "upper_mark_eV": -2.9}}, "states_at_the_fermi_level_per_eV_per_atom": 0.56, "mean_states_per_eV_per_atom_in_ranges_from_the_fermi_level": {"−1.5 to 0 eV": 0.81, "−0.3 to 0 eV": 0.65, "0 to 0.3 eV": 0.69, "0 to 1.5 eV": 1.04}, "shares_at_the_fermi_level_percent": {"La 5d": 78, "Ga 4p": 7, "La 4f": 7, "Te 5p": 2, "the rest": 6}, "states_at_the_fermi_level_per_eV_per_atom_of_its_element": {"La 5d": 0.79, "La 4f": 0.067, "Ga 4s": 0.007, "Ga 4p": 0.17, "Te 5s": 0.007, "Te 5p": 0.058}}, "structure": {"cell": {"a": 16.098, "b": 8.388, "c": 8.325}, "sites": [["La", "4a", 0, 0, 0], ["La", "16g", 0.1289, 0.1726, 0.3293], ["Ga", "8f", 0, 0.116, 0.6165], ["Te", "8d", 0.2054, 0, 0]], "relaxed_in": "r²SCAN+rVV10", "starting_structure": "a calculated one from the Alexandria database"}, "ground_state": {"method": "r²SCAN+rVV10", "program": "our DFT code", "energy_above_hull_meV_per_atom": 19, "magnetic_order": "ferromagnetic"}, "notes_on_the_results": {"notes": ["Within 1.5 eV of the Fermi level the density of states, per eV and atom and averaged over about 0.1 eV, is highest (2.18) at the upper end of that range. Within 1.5 eV of the Fermi level it is lowest (0.55) at −0.05 eV."]}, "run_times": {"this_property": ["Our DFT code, r²SCAN+rVV10 single point with density of states (18 atoms, 5×5×5 k-mesh, 648-point k-mesh for the density of states, spin-polarised): 3.5 min on 16 vCPUs (AMD EPYC)."]}}